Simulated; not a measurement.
{"formula": "HfTe5", "space_group": "Cm", "property": "spin–orbit splittings at the band edges", "method": {"name": "r²SCAN with spin–orbit coupling", "program": "dft", "known_error": "In our tests on 11 semiconductors with no atom heavier than tellurium, r²SCAN's split-off energies were typically 5% under the measured ones (in Carrier and Wei, arXiv:cond-mat/0403409), while its gaps are usually too narrow, and its spin splittings have had only one test against measurement (Sakano et al., arXiv:1205.3005)."}, "notes": ["The bands, and so the gap, were made self-consistent with spin–orbit coupling, with no atom moved.", "Coordinates of k are in the reciprocal axes of the conventional cell.", "The remaining notes are on the crystal's structure and ground state.", "With spin–orbit coupling a gap in r²SCAN+rVV10 is usually too narrow, so it needn't be nearer the real one than the gap without."], "caution": "Some of these results are doubtful; see the notes after them.", "values": {"r²SCAN_gap_without_the_coupling_eV": 0.38, "r²SCAN_gap_with_the_coupling_eV": 0.15, "valence_top_at": "near k = (1, 0.02, −0.5)", "conduction_bottom_at": "near k = (0.99, 0.02, 0.01)", "valence_spin_splitting_meV": 190, "valence_spin_splitting_coefficient_α_eV_Å": 3.2, "conduction_spin_splitting_meV": 96, "conduction_spin_splitting_coefficient_α_eV_Å": 2.1}, "measured": ["Measured on HfTe5 (Cmcm): band gap 0.02 eV (single crystal, Arrhenius fit of resistance).", "Measured on HfTe5 (Cmcm): band gap 0.01 eV (single crystal, 4.2 K, magneto-infrared Landau level spectroscopy)."], "structure": {"cell": {"a": 13.874, "b": 3.976, "c": 8.917, "beta": 127.69}, "sites": [["Hf", "2a", 0, 0, 0], ["Te", "2a", 0.0571, 0, 0.7318], ["Te", "2a", 0.3647, 0, 0.6854], ["Te", "2a", 0.5145, 0, 0.259], ["Te", "2a", 0.695, 0, 0.1925], ["Te", "2a", 0.7539, 0, 0.9136]], "relaxed_in": "r²SCAN+rVV10", "starting_structure": "a calculated one from the Alexandria database"}, "ground_state": {"method": "r²SCAN+rVV10", "program": "dft", "energy_above_hull_meV_per_atom": 40, "magnetic_order": "none"}, "notes_on_the_results": {"notes": ["In so narrow a gap the coupling may have inverted the bands, which this calculation doesn't check.", "r²SCAN's gap with the coupling, 0.15 eV, is well under HSE06's with spin–orbit coupling, 0.26, which can make the spin splittings many times too large.", "Without the coupling, neither edge is a threefold level that lies clear of the other bands, so no split-off energy is given.", "Spins at the valence edge: the band's two branches lie 194 meV apart. The edge lies 0.037 Å⁻¹ from the zone-boundary point k = (1, 0, −0.5), where time reversal makes them meet, and 77 meV higher than the band there. Near that point they part by 2αk, with a linear coefficient α of 3.24 eV Å along [0 1 0] and next to nothing across it. The spins keep mostly to one axis, roughly along [0 0 1]. Their component along it makes up 100% of their squared length, with each direction of k weighted by its splitting squared. Rashba's pattern makes up 51% of the spins' squared length, with the same weights.", "Spins at the conduction edge: the band's two branches lie 96 meV apart. The edge lies 0.025 Å⁻¹ from the zone-boundary point k = (1, 0, 0), where time reversal makes them meet, and 24 meV lower than the band there. Near that point they part by 2αk, with a linear coefficient α of 2.10 eV Å along [0 1 0], 0.33 roughly along [1 0 0], and next to nothing at right angles to both. The spins keep mostly to one axis, along [1 0 2]. Their component along it makes up 98% of their squared length, with each direction of k weighted by its splitting squared. Rashba's pattern makes up 48% of the spins' squared length, with the same weights.", "The remaining notes are on the crystal's structure and ground state.", "The crystal lies 40 meV per atom above another structure of this formula, a measured one (COD 1527386) in space group Cmcm.", "In r²SCAN+rVV10, a gap as narrow as this crystal's is often half the real one, or less."]}, "run_times": {"this_property": ["r²SCAN single point, 2 runs (6 atoms): 10 s (60 k-points) and 23 s (225 k-points) on 4 vCPUs (AMD EPYC).", "r²SCAN single point with band energies (6 atoms, 135 k-points, bands at 184 k-points): 17 s on 16 vCPUs (AMD EPYC).", "r²SCAN single point with band energies, 3 runs (6 atoms, 135 k-points): from 13 s (bands at 6 k-points) to 20 s (bands at 41 k-points) on 4 vCPUs (AMD EPYC), summing to 48 s.", "r²SCAN+SOC single point with band energies (6 atoms, 81 k-points, with a search for the band edges over many further k-points): 35 s on 16 vCPUs (AMD EPYC).", "Together these used 19 vCPU-minutes."]}}